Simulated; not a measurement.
{"property": "capture of carriers at a defect's level", "host": "wurtzite ZnO", "formula": "ZnO", "space_group": "P6_3mc", "defect": "N on a site of O", "symbol": "N_O", "level": "(0/-1)", "series": ["Capture at the levels of N_O in wurtzite ZnO", "Capture at the (0/-1) level of N_O in wurtzite ZnO, alone and with a neighbouring defect", "Capture at the (0/-1) level of defects on a site of O in wurtzite ZnO", "Capture at the (0/-1) level of N on an anion's site, in several hosts"], "method": "Every value is calculated by DFT, and not measured, in our plane-wave PAW DFT code. Each is under its method's name: the screened hybrid HSE06; DD-r²SCAN, which is r²SCAN with a share of 1/ε∞ = 0.229 of unscreened exact exchange; the middle-range hybrid HISS; or plain r²SCAN, whose gap is too narrow. The cell has 140 sites, on r²SCAN's lattice, with one mean-value k-point and smooth cutoffs centred on 510 eV (HSE06 and HISS) and 540 eV (DD-r²SCAN and r²SCAN). Each charge's start came from a search of many sites, shapes and spins in r²SCAN and HSE06, on an earlier build. HSE06 relaxed those starts. To find two states that a downhill path joins, one charge's structure is then given the other charge and relaxed. Each method relaxed both states at those spins, and followed each along the line through the minima, with closed shells kept unpolarised. Lower electronic states were searched for at both minima's structures, and not at the other points. The points take a looser SCF tolerance than the default, which moved a test's energy by under 0.2 meV. Where the carrier leaves its orbital on the defect, the difference of the two curves is extended as a straight line. Levels have Kumagai and Oba's correction (Phys. Rev. B 89, 195205), and count from that method's own band edges. The ions beyond the cell are added, as a second vibration that a point charge displaces, to the relaxation energies, Huang–Rhys factors, light, barriers and cross-sections. Cross-sections follow Alkauskas, Yan and Van de Walle (Phys. Rev. B 90, 075202), on each method's anharmonic curves. All take HSE06's electron–phonon coupling with the bands within 26 meV of the edge, uncorrected for the cell's charge, and a point charge's Sommerfeld factor at HSE06's harmonic mean mass. That analysis is by our own code. There is no spin–orbit coupling, dispersion term, vibrational entropy or narrowing of the gap by vibrations.", "lab_check": {"result": "This kind missed most of the marks that were set before it was compared with measurements. Only its levels passed. The figures are HSE06's, mostly for Si, Ge and GaN, and no gate oxide or silicon nitride was checked.", "levels": "Passed in HSE06 and DD-r²SCAN, and missed in the other two. 55 of 57 were found, and missed by 0.13 eV on average (10% of the gap), and by up to 0.67. DD-r²SCAN's missed by 0.13, HISS's by 0.18 and r²SCAN's by 0.28. Differences within a host missed by 0.14 eV, which is 90% of their mean size, though those over 0.2 eV had the right sign in 93% of pairs. The only three in oxides (Ga₂O₃ and ZnO) were all about 0.4 eV too shallow (34 to 71% of their depth). HSE06's gaps of GaN and AlN are 8% too narrow, and the other hybrids' 5 to 16% too wide. Oxides' gaps may be further off.", "relaxation_energies": "Missed. 20 were too large by 0.17 eV on average (53% of the measured mean), as an offset and not a factor, and the other hybrids' were larger still. In GaN about 0.07 eV of that comes from how the measured ones are defined. Changes within a host were good to 28%, and those over 0.1 eV had the right sign in 96% of pairs. Ten phonon energies were 37% too low, largely as they leave out the ions beyond the cell.", "light": "Missed. All 16 energies were too low, by 0.45 eV on average (17%; DD-r²SCAN's missed by 12% and HISS's by 11%) and by up to 1.3 in ZnO, though changes over 0.2 eV within a host all had the right sign. Ten widths in GaN were within 11% on average, but their order was unreliable.", "cross_sections": "Missed badly. 30 of 44 got a value. The 16 that release under three times their relaxation energy were off by a median factor of 10, and by up to 10⁵. The other 14 were off by a median factor of about 6,000, and by up to 10¹⁰ or more, nearly all too low, as were all 7 at attractive centres.", "barriers": "Missed. The cross-sections' own had a value for only 11, which missed by 0.02 eV on average, or as much as their size. Of the 16 classical barriers on the curves, 8 were under 0.1 eV, and the rest were 0.12 to 2.3 eV. So a high barrier or a small cross-section here doesn't show that the real capture is slow."}, "known_error": "A random sample, of 69 levels of 25 defects, was repeated in HSE06 in a cell about twice as large, at one k-point. In gaps over 2 eV the levels moved by 0.3% of the gap on average, the relaxation energies by 1.5% of their mean and the barriers by 5% of theirs. In narrower gaps those were 1.3%, 7% and 27%, the last mostly in a few cases. Cross-sections typically moved under twofold, but at worst by over 10⁵ (in Ge). By the later, fuller set of those repeats, about one in nine distances between the minima, and one in seven Huang–Rhys factors, moved by 10% or more. Searching 26 crossings in all coordinates changed their barriers by about 20% of their mean, and lowered 5 by over 0.1 eV. In a small cell, VASP's HSE06 repeated 172 sums of the two relaxation energies to 0.3% of their mean in the wider gaps, and to 0.5% in the narrower. In one more it ended in another electronic state, and was 55% higher. A barrier that rests on an extended curve is rough. Searching 61 defects again, with three times the random moves, found a lower state at 7 of their 183 stable charges (4%).", "definitions": "Q is the mass-weighted distance along the straight line from the higher charge's minimum (x = 0) to the lower's (x = 1). A charge's relaxation energy is its energy at the other's structure above its own minimum. Its phonon energy is from the cell's curvature along Q about that minimum, and its Huang–Rhys factor counts the phonons in its relaxation. A barrier on the curves is the least classical energy at which the two states meet, with the carrier at its band's edge. Tunnelling or a crossing off the line can make a real activation energy far lower, and a repulsive centre's field adds to it. Marcus's is (released − λ)²/4λ, for the mean relaxation energy λ, where the two are within twofold. A capture is inverted if it releases more than the final charge's relaxation energy. Light's energies are vertical ones, between the level and that band's edge. They're given where they lie in the gap and both charges keep the carrier on the defect, and don't show that it glows. A width is at half height, for a Gaussian. It takes one vibration along the line for all those in the cell, and so is narrower than they would give wherever soft and stiff ones both take part. A cross-section is for direct capture by many phonons alone, into one final structure, and is the coefficient over √(3kT/m), with the density-of-states mass. It leaves out capture through excited or hydrogen-like states, other vibrations, Auger capture and light, so a real one can be far larger. The carrier is taken to be in its band, though many oxides trap holes by themselves. A host's atom between the sites, with an empty site beside it, has sometimes just swung aside by about 1 Å, with its bonds whole. A small v is a vacancy.", "notes_with_values_in_HSE06_unless_they_name_another_method": ["Some of these results are doubtful; see the notes after them."], "band_gap_eV": {"HSE06": 2.54, "DD-r²SCAN": 3.35, "HISS": 3.46, "r²SCAN": 1.26}, "level_above_valence_band_eV": {"HSE06": 1.4, "DD-r²SCAN": 1.94, "HISS": 1.99, "r²SCAN": 0.66}, "distance_between_the_minima_u½Å": {"HSE06": 2.41, "DD-r²SCAN": 2.23, "HISS": 2.29, "r²SCAN": 2.06}, "longest_move_of_an_atom_Å": {"HSE06": 0.13, "DD-r²SCAN": 0.16, "HISS": 0.18, "r²SCAN": 0.09}, "part_of_each_relaxation_energy_from_ions_beyond_the_cell_eV": 0.21, "states": [{"charge": 0, "net_spin_μB": 1, "structure_in_HSE06": "One N lies on a 4-fold site of O, with 4 Zn at 1.96 to 2.02 Å.", "relaxation_energy_eV": {"HSE06": 0.67, "DD-r²SCAN": 0.75, "HISS": 0.84, "r²SCAN": 0.44}, "phonon_energy_meV": {"HSE06": 26, "DD-r²SCAN": 29, "HISS": 30, "r²SCAN": 23}, "Huang_Rhys_factor": {"HSE06": 21.0, "DD-r²SCAN": 21.0, "HISS": 24.0, "r²SCAN": 13.0}}, {"charge": -1, "net_spin_μB": 0, "structure_in_HSE06": "One N lies on a 4-fold site of O, with 4 Zn at 1.91 Å.", "relaxation_energy_eV": {"HSE06": 0.74, "DD-r²SCAN": 0.88, "HISS": 1.0, "r²SCAN": 0.52}, "phonon_energy_meV": {"HSE06": 28, "DD-r²SCAN": 36, "HISS": 39, "r²SCAN": 25}, "Huang_Rhys_factor": {"HSE06": 22.0, "DD-r²SCAN": 22.0, "HISS": 23.0, "r²SCAN": 16.0}}], "electron_capture": {"reaction": "N_O(0) + e⁻ → N_O(-1)", "centre": "neutral", "energy_released_eV": {"HSE06": 1.14, "DD-r²SCAN": 1.41, "HISS": 1.47, "r²SCAN": 0.6}, "barrier_on_the_curves_eV": {"HSE06": 0.05, "DD-r²SCAN": 0.07, "HISS": 0.05, "r²SCAN": 0.0}, "Marcus's_barrier_eV": {"HSE06": 0.07, "DD-r²SCAN": 0.11, "HISS": 0.08, "r²SCAN": 0.01}, "emitted_light_eV": {"HSE06": 0.41, "DD-r²SCAN": 0.53, "HISS": 0.47, "r²SCAN": 0.08}, "absorbed_light_that_frees_the_carrier_eV": {"HSE06": 1.82, "DD-r²SCAN": 2.16, "HISS": 2.31, "r²SCAN": 1.04}, "doubts_on_the_cross_section": "The coupling is that of one of several orbitals of nearly the same energy, so the carrier's own may differ.", "direct_multiphonon_cross_section_at_300_K_cm²": {"HSE06": 9.8e-18, "DD-r²SCAN": 4.7e-18, "HISS": 8.3e-18, "r²SCAN": 2.9e-17}, "its_range_among_the_hybrids_in_decades": 0.3, "in_HSE06": {"coupling_eV_per_u½Å": 0.0022, "coupling_taken_at": "N_O(-1)", "Sommerfeld_factor_at_300_K": 1.0, "coefficient_at_300_K_cm³_per_s": 2.3e-10, "cross_section_cm²": {"150 K": 8.4e-18, "450 K": 1.1e-17}, "its_activation_energy_near_300_K_eV": 0.01}}, "hole_capture": {"reaction": "N_O(-1) + h⁺ → N_O(0)", "centre": "attractive", "energy_released_eV": {"HSE06": 1.4, "DD-r²SCAN": 1.94, "HISS": 1.99, "r²SCAN": 0.66}, "barrier_rests_on_an_extended_curve_in": "HSE06, DD-r²SCAN, HISS and r²SCAN", "barrier_on_the_curves_eV": {"r²SCAN": 0.04}, "Marcus's_barrier_eV": {"HSE06": 0.17, "DD-r²SCAN": 0.39, "HISS": 0.31, "r²SCAN": 0.02}, "emitted_light_eV": {"HSE06": 0.73, "DD-r²SCAN": 1.19, "HISS": 1.15, "r²SCAN": 0.22}, "its_width_at_0_K_eV": {"HSE06": 0.37, "DD-r²SCAN": 0.39, "HISS": 0.42}, "absorbed_light_that_frees_the_carrier_eV": {"HSE06": 2.14, "DD-r²SCAN": 2.82, "HISS": 2.99, "r²SCAN": 1.18}, "doubts_on_the_cross_section": "With the coupling at N_O(-1) instead, HSE06 gives 2.2e-17 cm². An attractive centre often captures much faster through its hydrogen-like states. A value over 2.5e-14 cm² passes what s-wave scattering allows at 300 K, so it only shows that the capture is very fast.", "direct_multiphonon_cross_section_at_300_K_cm²": {"HSE06": 1.2e-15, "DD-r²SCAN": 3.7e-19, "HISS": 3.1e-18, "r²SCAN": 9.9e-14}, "its_range_among_the_hybrids_in_decades": 3.5, "in_HSE06": {"coupling_eV_per_u½Å": 0.027, "coupling_taken_at": "N_O(0)", "Sommerfeld_factor_at_300_K": 15.0, "coefficient_at_300_K_cm³_per_s": 1.1e-08, "cross_section_cm²": {"150 K": 6.6e-16, "450 K": 2.4e-15}, "its_activation_energy_near_300_K_eV": 0.04}}, "agreement_between_methods": {"the_level_lies": {"in the gap's upper half": "HSE06, DD-r²SCAN, HISS and r²SCAN"}, "the_lower_barrier_on_the_curves_is": {"the electron's": "HSE06, DD-r²SCAN and HISS", "neither, within 0.05 eV or both too high": "r²SCAN"}, "the_electron's_capture_is": {"inverted": "HSE06, DD-r²SCAN, HISS and r²SCAN"}, "the_hole's_capture_is": {"inverted": "HSE06, DD-r²SCAN, HISS and r²SCAN"}, "range_of_λ_among_the_hybrids_as_percent_of_its_mean": 27}, "atoms_in_HSE06": {"orbital_that_takes_the_carrier": "By Löwdin's projections at x = 0.5 and one k-point, which can make like atoms differ, it has 61% on N1 (mostly p) and 5% on Zn4 (mostly d), and 2% on the half of the atoms that is furthest from the defect.", "bonds_and_near_distances_that_change_most_Å_from_0_to_-1": ["Zn4–N1 2.023 → 1.915", "Zn3–N1 1.980 → 1.907", "Zn4–O3 1.957 → 2.020", "Zn3–O4 1.955 → 2.017", "Zn4–O2 1.961 → 2.020", "Zn2–N1 1.966 → 1.907"], "columns": "atom | place at x = 0, in Å from the defect's middle | move to x = 1, in Å | moments at x = 0 and 1, in μB | Bader charges likewise", "nearest_atoms": ["N1 | 0.00 0.00 0.00 | -0.01 0.02 -0.01 | 0.61 0.00 | -1.23 -1.56", "Zn1 | -0.01 -1.84 0.67 | 0.00 0.05 -0.08 | 0.04 0.00 | 1.26 1.23", "Zn2 | 1.65 0.91 0.55 | -0.09 0.01 0.04 | 0.05 0.00 | 1.27 1.22", "Zn3 | -1.67 0.91 0.54 | 0.10 0.01 0.05 | 0.06 0.00 | 1.27 1.23", "Zn4 | -0.02 0.10 -2.02 | 0.01 -0.09 0.10 | 0.07 0.00 | 1.28 1.23", "O1 | -0.01 -1.79 -2.59 | 0.00 -0.07 -0.08 | 0.04 0.00 | -1.29 -1.31", "O2 | 1.63 0.97 -2.65 | -0.01 -0.01 -0.02 | 0.01 0.00 | -1.30 -1.31", "O3 | -1.65 0.97 -2.65 | 0.02 -0.01 -0.02 | 0.00 0.00 | -1.31 -1.31", "O4 | -3.30 0.01 -0.04 | 0.02 0.02 0.02 | 0.00 0.00 | -1.31 -1.31"]}, "curves_in_HSE06": {"columns": "x | Q in u½Å | the cell's energy in eV above its own minimum, of N_O(0) | of N_O(-1). Brackets mark a point that the curve leaves out, as one charge's electrons are changing their state there or before it, and a dash one that wasn't obtained.", "points": ["-2.39 | -5.76 | 2.593 | (5.237)", "-1.74 | -4.20 | 1.396 | 3.644", "-1.13 | -2.74 | 0.597 | 2.295", "-0.55 | -1.32 | 0.139 | 1.239", "0.00 | 0.00 | 0.000 | 0.530", "0.25 | 0.60 | 0.029 | 0.301", "0.50 | 1.21 | 0.117 | 0.135", "0.75 | 1.81 | 0.263 | 0.034", "1.00 | 2.41 | 0.465 | 0.000", "1.51 | 3.64 | (0.926) | 0.144", "2.04 | 4.92 | – | 0.605", "2.57 | 6.20 | – | 1.405", "3.12 | 7.54 | – | 2.605"]}, "host_crystal": {"primitive_cell_Å": ["3.2354 0.0000 0.0000", "-1.6177 2.8020 0.0000", "0.0000 0.0000 5.2115"], "supercell_matrix": [[2, 4, -1], [1, -3, -1], [-4, -3, -1]], "nearest_image_Å": 12.4, "means_over_directions_in_r²SCAN": {"optical_permittivity": 4.36, "static_permittivity": 9.08, "mean_longitudinal_optical_phonon_meV": 70}, "masses_of_one_band_and_valley_in_HSE06": {"electron": {"density_of_states": 0.25, "harmonic_mean": 0.25}, "hole": {"density_of_states": 1.7, "harmonic_mean": 0.7}}}, "run_times": ["HSE06 relaxation and search for lower electronic states in our DFT code (140 atoms): 31 s on one H100.", "HSE06 relaxation and search for lower electronic states in our DFT code, 2 runs (140 atoms): 19 to 22 s each on one H200.", "HSE06 in our DFT code: both charges' relaxations, the points of both curves, and the searches for lower electronic states (140 atoms): 213 s on one H200.", "HSE06 relaxation of the perfect supercell, and band edges in the primitive cell, in our DFT code (140 atoms): 13 s on one H200.", "HSE06 electron–phonon couplings with the band edges in our DFT code (140 atoms): 109 s on one H200.", "DD-r²SCAN in our DFT code: both charges' relaxations, the points of both curves, and the searches for lower electronic states (140 atoms): 278 s on one H200.", "DD-r²SCAN relaxation of the perfect supercell, and band edges in the primitive cell, in our DFT code (140 atoms): 17 s on one H200.", "HISS in our DFT code: both charges' relaxations, the points of both curves, and the searches for lower electronic states (140 atoms): 301 s on one H200.", "HISS relaxation of the perfect supercell, and band edges in the primitive cell, in our DFT code (140 atoms): 26 s on one H200.", "r²SCAN in our DFT code: both charges' relaxations, the points of both curves, and the searches for lower electronic states (140 atoms): 409 s on 32 vCPUs (AMD EPYC).", "r²SCAN relaxation of the perfect supercell, and band edges in the primitive cell, in our DFT code (140 atoms): 12 s on 32 vCPUs (AMD EPYC)."]}